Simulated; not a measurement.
{"formula": "Ba3Au4Bi2", "space_group": "C2/m", "property": "orbital make-up of the electronic states", "method": {"name": "r²SCAN+rVV10, with Löwdin's projections of the states", "program": "our DFT code", "known_error": "In our tests on 61 crystals, our DFT code and VASP agreed within 0.05 eV on a centre and 1 point on a share nine times in ten, but another choice of orbitals often changes a share by 10 to 60% of itself, and typically moves a centre by 0.1 eV, or by 0.3 for an early metal's d and 0.7 for a metal's p."}, "notes": ["Our DFT code projects the states on free atoms' orbitals, made orthogonal by Löwdin's method, and our own script averages over energy, so counts and shares are approximate.", "A shell's centre is the mean energy of the middle 80% of its filled states, over all its element's atoms, and its marks are the means around their 10% and 90% points. Its count includes its share of the bonds, so a formally empty shell has one too.", "Energies are from the Fermi level, and states are counted down to −12 eV, or −17 for Ba 5p, Bi 6s and Bi 6p. A shell may have gaps between its marks, so its centre is a mean and needn't be a level. Weight in a distant band can pull a mark far out, and the centre too.", "Densities of states are of both spins, and are converged to about 5%, except beside narrow peaks and in dips. Those at the Fermi level are averaged over about 0.1 eV, so beside a steep edge they take in its tail.", "The rest of the states lies in shells that aren't named, such as most elements' outer s, or in no orbital, as between the atoms. Most metals' empty p shells aren't projected on, so their neighbours' counts and shares take in part of that weight.", "The empty d shell of Ba is projected on for the shares, and not for the counts.", "The d shell of Ba is wide enough to take in part of the neighbours' states, so its weight at the Fermi level can be too high.", "These states are calculated without spin–orbit coupling, which would split Au 5d, Ba 5p and Bi 6p."], "values": {"filled_shells": {"Ba 5p": {"electrons_per_atom": 6.0, "centre_eV": -13.6, "lower_mark_eV": -13.8, "upper_mark_eV": -13.2}, "Au 5d": {"electrons_per_atom": 9.8, "centre_eV": -4.12, "lower_mark_eV": -5.1, "upper_mark_eV": -3.0}, "Bi 6s": {"electrons_per_atom": 1.8, "centre_eV": -10.64, "lower_mark_eV": -11.5, "upper_mark_eV": -6.6}, "Bi 6p": {"electrons_per_atom": 4.3, "centre_eV": -1.98, "lower_mark_eV": -4.9, "upper_mark_eV": -0.5}}, "states_at_the_fermi_level_per_eV_per_atom": 0.33, "mean_states_per_eV_per_atom_in_ranges_from_the_fermi_level": {"−1.5 to 0 eV": 0.6, "−0.3 to 0 eV": 0.34, "0 to 0.3 eV": 0.24, "0 to 1.5 eV": 0.33}, "shares_at_the_fermi_level_percent": {"Bi 6p": 40, "Ba 5d": 27, "Au 5d": 13, "Bi 6s": 1, "the rest": 19}, "states_at_the_fermi_level_per_eV_per_atom_of_its_element": {"Ba 5d": 0.26, "Au 5d": 0.098, "Bi 6s": 0.013, "Bi 6p": 0.59}}, "structure": {"cell": {"a": 12.393, "b": 4.828, "c": 9.655, "beta": 106.21}, "sites": [["Ba", "2a", 0, 0, 0], ["Ba", "4i", 0.3372, 0, 0.3286], ["Au", "4i", 0.0539, 0, 0.3948], ["Au", "4i", 0.275, 0, 0.9486], ["Bi", "4i", 0.387, 0, 0.7199]], "relaxed_in": "r²SCAN+rVV10", "starting_structure": "a calculated one from the Alexandria database"}, "ground_state": {"method": "r²SCAN+rVV10", "program": "our DFT code", "energy_above_hull_meV_per_atom": 44, "magnetic_order": "none"}, "notes_on_the_results": {"notes": ["Within 1.5 eV of the Fermi level the density of states, per eV and atom and averaged over about 0.1 eV, is highest (1.00) at −0.75 eV. It stays above half of that from −1.38 to −0.53 eV. Within 1.5 eV of the Fermi level it is lowest (0.17) at +0.40 eV."]}, "run_times": {"this_property": ["Our DFT code, r²SCAN+rVV10 single point with density of states, 2 runs (9 atoms, 256 k-points, 1,575-point k-mesh for the density of states): 56 to 62 s each on 16 vCPUs (AMD EPYC).", "Of these, the runs added for the analysis of the shells (methods run: r²SCAN+rVV10) used 15 vCPU-minutes.", "Of these, the runs added for the analysis of the Fermi level (methods run: r²SCAN+rVV10) used 17 vCPU-minutes.", "A calculation may also rest on runs that weren't added for it."]}}